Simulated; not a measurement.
{"formula": "Mg3MnI8", "space_group": "R-3m", "property": "one free layer's structure and bands, and the energy to peel it off the crystal", "method": {"name": "r²SCAN+U+rVV10 (U = 1.7 eV on Mn), with HSE06 for the gap that is marked so", "program": "dft", "known_error": "Layers with moments or a Hubbard U are all but untested against measurement, and in our tests of r²SCAN+rVV10 on others its exfoliation energies lay within the wide scatter of measurements for three crystals and 35% under the one measurement for a fourth, the gaps of 11 monolayers were on average a fifth narrower than tunnelling spectra give on a substrate (which itself narrows them), and the ionisation energies of three dichalcogenides were within 0.15 eV of the usual values on a substrate, so that with the narrow gaps their affinities came out 0.4 to 0.6 eV too large, while wide-gap BN's ionisation energy was 1.5 eV too small. Those tests were all without HSE06."}, "notes": ["The gap is called direct or indirect in the zone of the layer's magnetic cell.", "X lies along the layer's a, and Y along its b.", "The layer's gap and levels depend on the Hubbard U, and on the program: in our tests on three such layers, two programs' gaps differed by 0.03 to 0.5 eV.", "The layer's other figures leave out spin–orbit coupling.", "The free layer keeps the order of spins that it has within the crystal, and no other was tried.", "The shortest contact between the crystal's layers is I–I.", "The layer was relaxed with about 14 Å of vacuum between its images, keeping its symmetry, and wasn't tested for distortions or unstable vibrations. Its cell is converged to about 0.3% by its stress, with any steps made between relaxations in fixed cells.", "The space group and the ground state are the bulk crystal's, as are the sizes of the errors in the later notes, though their warnings about the method hold for the layer too.", "The remaining notes are on the crystal's structure and ground state.", "In our tests on five chlorides and bromides, the gap in r²SCAN with a U was up to 1.5 eV too narrow.", "r²SCAN+U+rVV10 can choose the wrong magnetic order, or give one to a crystal that really has none."], "caution": "Some of these results are doubtful; see the notes after them.", "values": {"exfoliation_energy_meV_per_Å2": 12.0, "exfoliation_energy_meV_per_atom": 60, "layer_band_gap_eV": 3.49, "layer_gap_is_direct": null, "layer_least_direct_gap_eV": 3.5, "layer_least_direct_gap_at": "Γ", "layer_band_gap_hse06_eV": 3.99, "layer_band_gap_with_spin_orbit_eV": 3.41, "layer_ionisation_energy_eV": 6.4, "layer_electron_affinity_eV": 2.91, "layer_magnetic_order": "antiferromagnetic", "layer_thickness_between_outermost_nuclei_Å": 3.34, "layer_strain_when_freed_percent": 0.0, "layer_spacing_in_the_crystal_Å": 6.89, "shortest_contact_between_layers_Å": 4.29}, "structure": {"free_layer": {"layer_group_in_its_standard_setting": "p-3m1", "cell": {"a": 8.303, "b": 14.378, "gamma": 90.0}, "columns": ["element", "x", "y", "height_Å", "moment_within_its_sphere_μB"], "atoms": [["Mg", 0.0, 0.5, 0.0, 0.0], ["Mg", 0.25, 0.25, 0.0, 0.0], ["Mg", 0.25, 0.75, 0.0, 0.0], ["Mg", 0.5, 0.0, 0.0, 0.0], ["Mg", 0.75, 0.25, 0.0, 0.0], ["Mg", 0.75, 0.75, 0.0, 0.0], ["Mn", 0.0, 0.0, 0.0, -4.63], ["Mn", 0.5, 0.5, 0.0, 4.63], ["I", 0.0, 0.3333, -1.669, 0.0], ["I", 0.5, 0.8333, -1.669, 0.0], ["I", 0.0, 0.8335, -1.668, -0.02], ["I", 0.2498, 0.0833, -1.668, -0.02], ["I", 0.2501, 0.5833, -1.668, 0.02], ["I", 0.5, 0.3335, -1.668, 0.02], ["I", 0.7499, 0.5833, -1.668, 0.02], ["I", 0.7501, 0.0833, -1.668, -0.02], ["I", 0.0, 0.1665, 1.668, -0.02], ["I", 0.2498, 0.9167, 1.668, -0.02], ["I", 0.2501, 0.4167, 1.668, 0.02], ["I", 0.5, 0.6665, 1.668, 0.02], ["I", 0.7499, 0.4167, 1.668, 0.02], ["I", 0.7501, 0.9167, 1.668, -0.02], ["I", 0.0, 0.6667, 1.669, 0.0], ["I", 0.5, 0.1667, 1.669, 0.0]], "relaxed_in": "r²SCAN+U+rVV10 (U = 1.7 eV on Mn)"}, "bulk_crystal": {"cell": {"a": 8.302, "c": 20.682}, "sites": [["Mg", "9d", 0.5, 0, 0.5], ["Mn", "3b", 0, 0, 0.5], ["I", "6c", 0, 0, 0.2474], ["I", "18h", 0.1666, 0.8334, 0.5807]], "relaxed_in": "r²SCAN+U+rVV10 (U = 1.7 eV on Mn)", "starting_structure": "a calculated one from the Alexandria database"}}, "ground_state": {"method": "r²SCAN+U+rVV10", "program": "dft", "energy_above_hull_meV_per_atom": 1, "magnetic_order": "antiferromagnetic"}, "notes_on_the_results": {"notes": ["The layer's gap comes out indirect, with its valence top at Y and its conduction bottom at Γ, but by under 0.1 eV, too little for the method to settle.", "In HSE06, by the DFT code, at the same positions and without spin–orbit coupling, the layer's gap is 3.99 eV. The crystal's gap in HSE06 is 3.78 eV.", "In the DFT code's r²SCAN+U+rVV10, the layer's gap is 3.41 eV with spin–orbit coupling and 3.49 eV without. The run with the coupling was started with the spins along the layer's normal.", "The cell given is the layer's magnetic one, with 2 times the area of its chemical cell.", "The remaining notes are on the crystal's structure and ground state.", "The crystal's relaxation began in space group C2/m with 12 atoms in the primitive cell, and ended within 0.03 Å of the higher symmetry of space group R-3m.", "The spins lie 8.3 Å or more apart and hardly couple, so they would be paramagnetic at all but the lowest temperatures."]}, "run_times": {"this_property": ["r²SCAN+U+rVV10 single point, 9 runs (24 atoms, spin-polarised): from 16 s to 26 s (both of those: 24 k-points) on 16 vCPUs (Intel Xeon), summing to 2.9 min.", "r²SCAN+U+rVV10 relaxation in a fixed cell, 3 runs (24 atoms, 6 k-points, spin-polarised, cell with vacuum): from 37 s (2 steps) to 68 s (4 steps) on 16 vCPUs (Intel Xeon), summing to 2.5 min.", "r²SCAN+U+rVV10 single point with band energies, 5 runs (24 atoms, spin-polarised, cell with vacuum): from 54 s (4 k-points, bands at 13 k-points) to 3.1 min (6 k-points, bands at 24 k-points) on 16 vCPUs (Intel Xeon), summing to 11 min.", "HSE06 single point with band energies, 2 runs (24 atoms, spin-polarised): 82 s (8 k-points, bands at 2 k-points) and 1.7 min (2 k-points, bands at 3 k-points, cell with vacuum) on 32 vCPUs (Intel Xeon).", "PBEsol+U single point (24 atoms, 4 k-points, spin-polarised): 15 s on 4 vCPUs (Intel Xeon).", "HSE06 single point (24 atoms, 8 k-points, spin-polarised): 35 s on 32 vCPUs (Intel Xeon).", "r²SCAN+U+rVV10+SOC single point with band energies (24 atoms, 4 k-points, bands at 13 k-points, cell with vacuum): 3.5 min on 16 vCPUs (Intel Xeon).", "Together these used 7.4 vCPU-hours."]}}